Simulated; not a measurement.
{"formula": "Ba3ScAs3", "space_group": "P2_1/c", "property": "spin–orbit splittings at the band edges", "method": {"name": "r²SCAN with spin–orbit coupling", "program": "dft", "known_error": "In our tests on 11 semiconductors with no atom heavier than tellurium, r²SCAN's split-off energies were typically 5% under the measured ones (in Carrier and Wei, arXiv:cond-mat/0403409), while its gaps are usually too narrow, and its spin splittings have had only one test against measurement (Sakano et al., arXiv:1205.3005)."}, "notes": ["The bands, and so the gap, were made self-consistent with spin–orbit coupling, with no atom moved.", "The crystal has an inversion, which with time reversal keeps every level twofold, so no band's spins are split.", "Coordinates of k are in the reciprocal axes of the conventional cell.", "The remaining notes are on the crystal's structure and ground state.", "The gap in r²SCAN+rVV10 is typically 20 to 30% too narrow, by our tests."], "structure": {"cell": {"a": 9.289, "b": 8.107, "c": 13.012, "beta": 97}, "sites": [["Ba", "4e", 0.085, 0.1635, 0.1283], ["Ba", "4e", 0.312, 0.7312, 0.7869], ["Ba", "4e", 0.399, 0.2321, 0.9206], ["Sc", "4e", 0.1688, 0.5851, 0.0478], ["As", "4e", 0.08, 0.0628, 0.3701], ["As", "4e", 0.2566, 0.6159, 0.5127], ["As", "4e", 0.3755, 0.0763, 0.6591]], "relaxed_in": "r²SCAN+rVV10", "starting_structure": "a calculated one from the Alexandria database"}, "values": {"r²SCAN_gap_without_the_coupling_eV": 1.57, "r²SCAN_gap_with_the_coupling_eV": 1.55, "valence_top_at": "near k = (0.45, 0.45, 0.13)", "conduction_bottom_at": "near k = (0.17, 0.46, 0)", "valence_spin_splitting_meV": 0, "valence_spin_splitting_coefficient_α_eV_Å": 0, "conduction_spin_splitting_meV": 0, "conduction_spin_splitting_coefficient_α_eV_Å": 0}, "ground_state": {"method": "r²SCAN+rVV10", "program": "dft", "energy_above_hull_meV_per_atom": 0, "magnetic_order": "none"}, "notes_on_the_results": {"notes": ["Without the coupling, neither edge is a threefold level that lies clear of the other bands, so no split-off energy is given."]}, "run_times": {"this_property": ["r²SCAN single point (28 atoms, 12 k-points): 22 s on 4 vCPUs (AMD EPYC).", "r²SCAN single point (28 atoms, 48 k-points): 18 s on 16 vCPUs (AMD EPYC).", "r²SCAN single point with band energies, 4 runs (28 atoms, 12 k-points): from 27 s (bands at 43 k-points) to 70 s (bands at 75 k-points) on 16 vCPUs (AMD EPYC), summing to 3.1 min.", "r²SCAN+SOC single point with band energies (28 atoms, 12 k-points, with a search for the band edges over many further k-points): 1.8 min on 16 vCPUs (AMD EPYC).", "Together these used 85 vCPU-minutes."]}}